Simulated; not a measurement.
{"formula": "Y5ScMg6", "space_group": "Cmmm", "property": "relaxed structure and formation energy", "method": {"name": "r²SCAN", "program": "dft", "known_error": "On alloys and other crystals with few anions or none in our tests, it missed measured formation enthalpies by 0.05 eV per atom and volumes by 1.5% on average. Its competing phases and elements may have used any of our builds. Put on one zero, their energies agreed within 0.13 meV per atom in nine of ten, but about one magnetic run in fifty ended in another state."}, "notes": ["A learned potential took the relaxation's first steps, and DFT finished it. No distortion of lower symmetry was looked for, except any that an order of spins or orbitals brings, so the crystal may be unstable against one.", "The hull is built from a list of measured and predicted phases of these elements, in the same method. Most of those were relaxed by a learned potential and then loosely by DFT, which in a few left the potential's cell as it was.", "In our tests the cohesive energies of 22 transition metals missed by 0.4 eV per atom on average, and a compound carries its elements' errors in proportion.", "The states at the Fermi level are averaged over about 0.1 eV.", "A label such as Y1 counts that element's sites, in the structure's order.", "The formation energy is relative to hcp Y (ferromagnetic in r²SCAN, unlike the real metal; the moments lower that metal by about 40 meV per Y atom), hcp Sc (ferromagnetic in r²SCAN, unlike the real metal; the moments lower that metal by about 40 meV per Sc atom) and hcp Mg.", "Our list of phases has no other structure of this formula, so none was compared."], "caution": "Some of these results are doubtful; see the notes after them.", "structure": {"cell": {"a": 5.338, "b": 16.031, "c": 7.577}, "sites": [["Y", "2a", 0, 0, 0], ["Y", "4i", 0, 0.3303, 0], ["Y", "4j", 0, 0.3343, 0.5], ["Sc", "2d", 0, 0, 0.5], ["Mg", "4l", 0, 0.5, 0.2574], ["Mg", "8n", 0, 0.1629, 0.2568]], "relaxed_in": "r²SCAN", "before_relaxation": {"source": "a calculated one from the Alexandria database", "space_group": "Cmmm", "cell": {"a": 5.337, "b": 16.035, "c": 7.514}, "sites": [["Y", "2a", 0, 0, 0], ["Y", "4i", 0, 0.3307, 0], ["Y", "4j", 0, 0.3338, 0.5], ["Sc", "2d", 0, 0, 0.5], ["Mg", "4l", 0, 0.5, 0.2574], ["Mg", "8n", 0, 0.1628, 0.2562]]}}, "values": {"formation_energy_eV_per_atom": -0.094, "energy_above_hull_meV_per_atom": 7, "cohesive_energy_eV_per_atom": 3.0, "band_gap_eV": 0.0, "states_at_fermi_level_per_eV_per_atom": 1.05, "unenhanced_sommerfeld_coefficient_mJ_per_K2_per_mol_of_atoms": 2.47, "density_g_per_cm3": 3.25, "volume_Å3_per_atom": 27.02, "magnetic_order": "ferromagnetic", "kind_of_order_is_decided_in_this_method": false, "net_moment_μB_per_formula_unit": 0.3, "dimensions_of_bonding": 3, "is_polar": false, "nearest_neighbours_Å": {"Sc–Mg": 3.2, "Y–Mg": 3.23}, "neighbours": {"Y1": "8 Mg (4 at 3.26 and 4 at 3.31 Å), 2 Sc at 3.79 Å and 4 Y at 3.81 Å", "Y2": "8 Mg (4 at 3.30, 2 at 3.32 and 2 at 3.35 Å) and 6 Y (2 at 3.71, 2 at 3.79 and 2 at 3.81 Å)", "Y3": "8 Mg (2 at 3.23, 4 at 3.24 and 2 at 3.31 Å), 2 Sc at 3.77 Å and 4 Y (2 at 3.79 and 2 at 3.80 Å)", "Sc": "8 Mg (4 at 3.20 and 4 at 3.24 Å) and 6 Y (4 at 3.77 and 2 at 3.79 Å)", "Mg1": "6 Y (2 at 3.23, 2 at 3.31 and 2 at 3.35 Å), 2 Sc at 3.24 Å and 5 Mg (1 at 3.68 and 4 at 3.73 Å)", "Mg2": "1 Sc at 3.20 Å, 7 Y at 3.24 to 3.32 Å and 3 Mg (1 at 3.68 and 2 at 3.73 Å)"}, "lowest_mixture_of_other_formulas": [{"formula": "YMg", "space_group": "Pm-3m", "share_of_atoms": 0.667, "formation_energy_eV_per_atom": -0.112, "structure_is_from": "the Materials Project"}, {"formula": "YMg2", "space_group": "P6_3/mmc", "share_of_atoms": 0.25, "formation_energy_eV_per_atom": -0.108, "structure_is_from": "the Materials Project"}, {"formula": "Sc", "share_of_atoms": 0.083}], "energy_above_that_mixture_meV_per_atom": 7}, "notes_on_the_results": {"notes": ["The relaxed crystal is itself among the listed phases, one from Alexandria.", "The magnetic order is undecided, since the lowest states are too close to rank with confidence. DFT often gives a metal weak moments that the real one lacks, so this one's may not be real."]}, "run_times": {"relaxation_and_ground_state": ["The learned potential PET-MAD, first guess at the structure, which DFT may not use (12 atoms): 11 s on 4 vCPUs (AMD EPYC).", "r²SCAN single point, 3 runs (12 atoms): from 14 s (120 k-points, light settings) to 38 s (120 k-points, spin-polarised, light settings) on 4 vCPUs (AMD EPYC), summing to 82 s.", "r²SCAN single point, 11 runs: from 8 s (12 atoms, 270 k-points) to 1.8 min (24 atoms, 80 k-points, spin-polarised, light settings) on 16 vCPUs (AMD EPYC), summing to 8.4 min.", "r²SCAN relaxation, 2 runs (12 atoms, 144 k-points, spin-polarised, 4 steps): 33 s each on 16 vCPUs (AMD EPYC).", "r²SCAN single point with band energies (12 atoms, 270 k-points, bands at 116 k-points, spin-polarised): 47 s on 16 vCPUs (AMD EPYC).", "Together these used 2.8 vCPU-hours."]}}